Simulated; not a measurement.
{"formula": "Bi(SeO3)Br", "space_group": "P2_12_12_1", "property": "relaxed structure and formation energy", "method": {"name": "r²SCAN", "program": "dft", "known_error": "On oxides and halides in our tests, it missed measured formation enthalpies by 0.07 eV per atom and volumes by 1% on average. Its competing phases and elements may have used any of our builds. Put on one zero, their energies agreed within 0.13 meV per atom in nine of ten, but about one magnetic run in fifty ended in another state."}, "notes": ["A learned potential took the relaxation's first steps, and DFT finished it. No distortion of lower symmetry was looked for, except any that an order of spins or orbitals brings, so the crystal may be unstable against one.", "The values with spin–orbit coupling rest on a further run, with no atom moved. All the others leave it out. In our tests on four compounds of Pb, formation energies lay 0.12 eV per atom below measured enthalpies on average without the coupling, and 0.03 below with it.", "The hull is built from a list of measured and predicted phases of these elements, in the same method. Most of those were relaxed by a learned potential and then loosely by DFT, which in a few left the potential's cell as it was.", "Without spin–orbit coupling, which lowers free atoms of Tl, Pb, Bi and Po, the cohesive energy is too high.", "A label such as O1 counts that element's sites, in the structure's order.", "Our list of phases has no other structure of this formula, so none was compared.", "With spin–orbit coupling a gap in r²SCAN is usually too narrow, so it needn't be nearer the real one than the gap without."], "values": {"formation_energy_eV_per_atom": -1.015, "energy_above_hull_meV_per_atom": 0, "cohesive_energy_eV_per_atom": 3.46, "band_gap_eV": 3.68, "gap_is_direct": false, "least_direct_gap_eV": 3.82, "density_g_per_cm3": 5.9, "volume_Å3_per_atom": 19.52, "magnetic_order": "none", "formation_energy_with_spin_orbit_eV_per_atom": -0.933, "band_gap_with_spin_orbit_eV": 3.04, "least_direct_gap_with_spin_orbit_eV": 3.12, "dimensions_of_bonding": 3, "is_polar": false, "nearest_neighbours_Å": {"Se–O": 1.71, "Bi–O": 2.18, "Bi–Br": 2.86}, "neighbours": {"Bi": "5 O at 2.18 to 2.72 Å and 2 Br at 2.86 and 3.09 Å [1 more Br at 3.60 Å]", "Se": "3 O (1 at 1.71 and 2 at 1.72 Å) [SeO₃ trigonal pyramid]", "Br": "2 Bi at 2.86 and 3.09 Å (93° apart)", "O1": "1 Se at 1.72 Å and 2 Bi at 2.44 and 2.52 Å", "O2": "1 Se at 1.72 Å and 2 Bi at 2.36 and 2.72 Å", "O3": "1 Se at 1.71 Å and 1 Bi at 2.18 Å (Se–O–Bi 126°)"}, "shortest_distances_of_other_pairs_Å": {"Bi–Se": 3.25}, "lowest_mixture_of_other_formulas": [{"formula": "Bi2(SeO3)3", "space_group": "P2_1/c", "share_of_atoms": 0.778, "formation_energy_eV_per_atom": -1.053, "structure_is_from": "the Materials Project"}, {"formula": "BiBr3", "space_group": "C2/m", "share_of_atoms": 0.222, "formation_energy_eV_per_atom": -0.839, "structure_is_from": "the Materials Project"}], "energy_above_that_mixture_meV_per_atom": -10}, "structure": {"cell": {"a": 6.663, "b": 8.153, "c": 8.623}, "sites": [["Bi", "4a", 0.038, 0.1965, 0.3256], ["Se", "4a", 0.1609, 0.0898, 0.9471], ["Br", "4a", 0.2297, 0.5099, 0.8572], ["O", "4a", 0.1142, 0.8947, 0.3515], ["O", "4a", 0.175, 0.8799, 0.9679], ["O", "4a", 0.2344, 0.1555, 0.1268]], "relaxed_in": "r²SCAN", "before_relaxation": {"source": "a guess, made by putting other elements into another crystal's structure, and relaxing or resizing it with learned potentials", "space_group": "P2_12_12_1", "cell": {"a": 6.654, "b": 8.163, "c": 8.633}, "sites": [["Bi", "4a", 0.0353, 0.1921, 0.3284], ["Se", "4a", 0.1607, 0.0916, 0.949], ["Br", "4a", 0.2303, 0.5119, 0.8632], ["O", "4a", 0.1139, 0.8922, 0.3526], ["O", "4a", 0.1774, 0.8813, 0.9691], ["O", "4a", 0.2333, 0.1571, 0.1291]]}}, "notes_on_the_results": {"notes": ["Through its 2 Br and 5 O, Bi shares edges with 2 Bi and 1 Se, and corners with 2 Bi and 3 Se. Through its 3 O, Se shares an edge with 1 Bi, and corners with 3 Bi.", "The formation energy is relative to rhombohedral Bi, trigonal Se, solid Br₂ and O₂ molecules.", "The relaxed crystal is itself among the listed phases, one built by analogy with a form of BiSeClO₃.", "No moments survive from a start with parallel spins.", "The band gap is indirect, from Γ to a point near k = (0.01, 0.45, 0.25). The least direct gap lies at a point near k = (0, 0.43, 0.25). Here k is in the reciprocal axes of the conventional cell.", "Without spin–orbit coupling, a wide gap in r²SCAN of an oxide of Bi is typically within about 10% of the measured edge of absorption."]}, "run_times": {"relaxation_and_ground_state": ["The learned potential PET-MAD, first guess at the structure, which DFT may not use (24 atoms): 9 s on 4 vCPUs (Intel Xeon).", "r²SCAN single point, 2 runs (24 atoms): 33 s (3×3×3 k-mesh) and 60 s (24 k-points, spin-polarised) on 4 vCPUs (Intel Xeon).", "r²SCAN single point (24 atoms, 96 k-points): 24 s on 16 vCPUs (Intel Xeon).", "r²SCAN relaxation (24 atoms, 24 k-points, 7 steps): 9 s on 16 vCPUs (AMD EPYC).", "r²SCAN single point with band energies, 3 runs (24 atoms, 24 k-points): from 24 s (bands at 25 k-points) to 35 s (bands at 57 k-points) on 16 vCPUs (Intel Xeon), summing to 86 s.", "r²SCAN+SOC single point with band energies, 2 runs (24 atoms, 3×3×3 k-mesh): 15 s (with a search for the band edges over many further k-points) and 65 s (bands at 15 k-points) on 16 vCPUs.", "Together these used 60 vCPU-minutes."]}}